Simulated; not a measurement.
{"formula": "C34H26", "space_group": "P-1", "property": "spin–orbit splittings at the band edges", "method": {"name": "r²SCAN with spin–orbit coupling", "program": "dft", "known_error": "In our tests on 11 semiconductors with no atom heavier than tellurium, r²SCAN's split-off energies were typically 5% under the measured ones (in Carrier and Wei, arXiv:cond-mat/0403409), while its gaps are usually too narrow, and its spin splittings have had only one test against measurement (Sakano et al., arXiv:1205.3005)."}, "notes": ["The bands, and so the gap, were made self-consistent with spin–orbit coupling, with no atom moved.", "The crystal has an inversion, which with time reversal keeps every level twofold, so no band's spins are split.", "Coordinates of k are in the reciprocal axes of the conventional cell."], "caution": "The crystal's structure or ground state is in some doubt; see the notes after the results.", "values": {"r²SCAN_gap_without_the_coupling_eV": 1.87, "r²SCAN_gap_with_the_coupling_eV": 1.87, "valence_top_at": "Γ", "conduction_bottom_at": "zone-boundary point k = (0.5, 0.5, 0.5)", "valence_spin_splitting_meV": 0, "valence_spin_splitting_coefficient_α_eV_Å": 0, "conduction_spin_splitting_meV": 0, "conduction_spin_splitting_coefficient_α_eV_Å": 0}, "structure": {"cell": {"a": 6.653, "b": 7.707, "c": 11.236, "alpha": 80.5, "beta": 83.38, "gamma": 82.79}, "sites": [["C", "2i", 0.011, 0.0366, 0.3724], ["C", "2i", 0.0253, 0.0895, 0.2396], ["C", "2i", 0.0574, 0.2182, -0.0091], ["C", "2i", 0.1303, 0.7676, 0.941], ["C", "2i", 0.1424, 0.0638, 0.5629], ["C", "2i", 0.149, 0.0957, 0.4363], ["C", "2i", 0.1466, 0.8311, 0.8177], ["C", "2i", 0.1347, 0.5531, 0.3446], ["C", "2i", 0.2135, 0.0747, 0.1699], ["C", "2i", 0.2293, 0.1392, 0.0465], ["C", "2i", 0.2132, 0.4967, 0.2355], ["C", "2i", 0.2538, 0.6361, 0.4067], ["C", "2i", 0.2717, 0.1489, 0.6259], ["C", "2i", 0.414, 0.5199, 0.1912], ["C", "2i", 0.4336, 0.2336, 0.5758], ["C", "2i", 0.4526, 0.6683, 0.3602], ["C", "2i", 0.4673, 0.3958, 0.7475], ["H", "2i", -0.02, 0.5329, 0.3814], ["H", "2i", 0.0666, 0.2662, 0.8944], ["H", "2i", 0.121, 0.432, 0.1865], ["H", "2i", 0.1919, 0.6819, 0.4911], ["H", "2i", 0.2267, 0.1475, 0.722], ["H", "2i", 0.2589, 0.1787, 0.3854], ["H", "2i", 0.2641, 0.7073, 0.9851], ["H", "2i", 0.2926, 0.8155, 0.7643], ["H", "2i", 0.3102, 0.3823, 0.7821], ["H", "2i", 0.3472, 0.0121, 0.2135], ["H", "2i", 0.376, 0.1273, -0.0068], ["H", "2i", 0.4907, 0.2275, 0.4817], ["H", "2i", 0.4789, 0.4698, 0.1088]], "relaxed_in": "r²SCAN+rVV10", "starting_structure": "a measured one from the Crystallography Open Database"}, "ground_state": {"method": "r²SCAN+rVV10", "program": "dft", "energy_above_hull_meV_per_atom": 163, "magnetic_order": "none"}, "notes_on_the_results": {"notes": ["Without the coupling, neither edge is a threefold level that lies clear of the other bands, so no split-off energy is given.", "The remaining notes are on the crystal's structure and ground state.", "Its volume ends 8% smaller than in the measured structure from which it began. The calculation leaves out thermal and zero-point expansion.", "In our tests on crystals of molecules, so narrow a gap in r²SCAN+rVV10 was typically 25 to 40% narrower than HSE06's, which may itself be too narrow."]}, "run_times": {"this_property": ["r²SCAN single point, 2 runs (60 atoms): 8 s (18 k-points) and 27 s (80 k-points) on 16 vCPUs (Intel Xeon).", "r²SCAN single point with band energies, 3 runs (60 atoms, 18 k-points): from 10 s (bands at 15 k-points) to 31 s (bands at 104 k-points) on 16 vCPUs (Intel Xeon), summing to 59 s.", "r²SCAN+SOC single point with band energies (60 atoms, 18 k-points, with a search for the band edges over many further k-points): 31 s on 16 vCPUs (Intel Xeon).", "Together these used 33 vCPU-minutes."]}}